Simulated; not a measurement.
{"formula": "Ce2Pt2In", "space_group": "P4/mbm", "property": "a calculation that gave no result", "of": {"calculation": "a slab", "settings": {"faces": 3, "most_electrons": 2100, "hybrid_electrons": 1200, "states": true, "thickness": 12, "hybrid": false}, "face": "(1 0 0)", "cut": "2 of 2"}, "method": {"name": "a slab, for the crystal as relaxed in r²SCAN", "program": "dft"}, "notes": ["The remaining notes are on the crystal's structure and ground state.", "r²SCAN leaves the 4f electron of trivalent Ce at the Fermi level, which can make an insulator a metal. A partly filled 4f shell has several states in r²SCAN, and a calculation can end in one that is up to 0.1 eV per atom above the lowest.", "r²SCAN can give a metal moments that are too large, or that the real one lacks, and can choose the wrong order."], "caution": "The crystal's structure or ground state is in some doubt; see the notes after the results.", "structure": {"cell": {"a": 7.853, "c": 3.818}, "sites": [["Ce", "4g", 0.1729, 0.6729, 0], ["Pt", "4h", 0.3689, 0.8689, 0.5], ["In", "2b", 0, 0, 0.5]], "relaxed_in": "r²SCAN", "starting_structure": "a calculated one from the Materials Project"}, "ground_state": {"method": "r²SCAN", "program": "dft", "energy_above_hull_meV_per_atom": 2, "magnetic_order": "antiferromagnetic"}, "notes_on_the_results": {"notes": ["The slab of (1 0 0) gave no values. A run needed more time or memory than it was given.", "The remaining notes are on the crystal's structure and ground state.", "In its magnetic order, a distortion shifts atoms by up to 0.02 Å, which is averaged out in the structure that is given."]}, "run_times": {"this_calculation": ["The learned potential PET-OMat, first guess at the structure, which DFT may not use (20 atoms): 15 s on 4 vCPUs (Intel Xeon).", "The learned potential PET-OMat, screening and relaxations of candidate slabs, 3 runs (at most 96 atoms): from 68 s (1 face) to 3.9 min (8 faces) on 16 vCPUs (AMD EPYC), summing to 6.3 min.", "r²SCAN relaxation in a fixed cell (80 atoms, 9 k-points, spin-polarised, cell with vacuum, 6 steps): 21 min on 16 vCPUs (AMD EPYC).", "r²SCAN relaxation in a fixed cell (80 atoms, 9 k-points, spin-polarised, cell with vacuum, 7 steps): 33 min on 32 vCPUs (AMD EPYC).", "r²SCAN single point (80 atoms, 25 k-points, spin-polarised, cell with vacuum): 39 min on 16 vCPUs (AMD EPYC).", "r²SCAN single point, 2 runs (spin-polarised): 12 min (20 atoms, 600 k-points) and 49 min (80 atoms, 25 k-points, cell with vacuum) on 32 vCPUs (AMD EPYC).", "r²SCAN relaxation in a fixed cell, with its SCF unconverged, 6 runs (40 atoms, spin-polarised, cell with vacuum): from 57 min to 91 min (both of those: 20 k-points) on 16 vCPUs (AMD EPYC), summing to 7.3 h.", "r²SCAN relaxation in a fixed cell, with its SCF unconverged, 2 runs (80 atoms, 15 k-points, spin-polarised, cell with vacuum): 28 to 44 min each on 32 vCPUs (AMD EPYC).", "r²SCAN relaxation in a fixed cell, unfinished (40 atoms, 25 k-points, spin-polarised, cell with vacuum): 5.0 h on 32 vCPUs (AMD EPYC).", "r²SCAN relaxation in a fixed cell, unfinished (40 atoms, 20 k-points, spin-polarised, cell with vacuum): 7.5 h on 16 vCPUs (AMD EPYC).", "r²SCAN relaxation in a fixed cell, out of memory, 4 runs (spin-polarised, cell with vacuum): from 2 s (40 atoms, 20 k-points) to 9 s (80 atoms, 15 k-points) on 32 vCPUs (AMD EPYC), summing to 16 s.", "Together these used 503 vCPU-hours."]}}